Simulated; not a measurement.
{"formula": "Y3AgAl2", "space_group": "P4/mmm", "property": "electric field gradients and quadrupole couplings", "method": {"name": "r²SCAN", "program": "dft", "known_error": "In our tests on 74 crystals, 83 quadrupole couplings of various elements lay typically 10% from the measured ones, and within 25% four times in five, though small ones can be far off."}, "notes": ["The gradients are for atoms at rest. Vzz is the tensor's principal value of largest size. A coupling is the size of eQVzz/h, for the isotope's tabulated quadrupole moment Q (Stone, IAEA, INDC(NDS)-0833, 2021). A site's number counts its element's sites in the structure's order."], "caution": "Some of these results are doubtful; see the notes after them.", "structure": {"cell": {"a": 3.527, "c": 11.401}, "sites": [["Y", "1a", 0, 0, 0], ["Y", "2g", 0, 0, 0.3337], ["Ag", "1d", 0.5, 0.5, 0.5], ["Al", "2h", 0.5, 0.5, 0.1694]], "relaxed_in": "r²SCAN", "starting_structure": "a calculated one from the Alexandria database"}, "values": {"sites": {"Y1": {"Vzz_1e21_V_per_m2": -1.95, "asymmetry": 0.0}, "Y2": {"Vzz_1e21_V_per_m2": -1.06, "asymmetry": 0.0}, "Ag": {"Vzz_1e21_V_per_m2": null}, "Al": {"Vzz_1e21_V_per_m2": -1.41, "asymmetry": 0.0, "Vzz_axis": "along c", "isotope": "27Al", "quadrupole_coupling_size_MHz": 4.99, "highest_NQR_line_MHz": 1.5}}}, "ground_state": {"method": "r²SCAN", "program": "dft", "energy_above_hull_meV_per_atom": 27, "magnetic_order": "none"}, "notes_on_the_results": {"notes": ["In 10²¹ V/m², Vzz comes out as +0.06 (asymmetry 0.00) at Ag. That isn't given as a value, since it changes much with the k-points.", "By Löwdin's projections, Al's p orbital along the axis of Vzz holds 0.90 electrons, and the two across it 0.76 each on average. These counts move charge from anions to cations, so they compare only between sites with like neighbours, and to about 0.03 electron. In our tests an imbalance of under 0.2 electron followed the gradient poorly.", "At Y1 and Y2, a coarser mesh of k-points may change the gradient by up to a quarter, or by 0.04 × 10²¹ V/m² where it is small."]}, "run_times": {"this_property": ["r²SCAN single point with electric field gradients (6 atoms, 2,890 k-points): 9 s on 16 vCPUs (AMD EPYC).", "r²SCAN single point with electric field gradients (6 atoms, 1,296 k-points): 14 s on 4 vCPUs (AMD EPYC).", "r²SCAN single point (6 atoms, 588 k-points): 11 s on 4 vCPUs (AMD EPYC).", "Together these used 4.1 vCPU-minutes."]}}